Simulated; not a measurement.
{"material": "Hf₃Si₂ on ZnTe(110)", "family": "semiconductors under one contact", "design": {"semiconductor": "ZnTe", "face": "(110)", "contact": "Hf3Si2"}, "name": "Hf₃Si₂ on ZnTe(110)", "semiconductor": "ZnTe", "semiconductor_face": "(110)", "contact": "Hf3Si2", "contact_structure": "U₃Si₂ type", "contact_space_group": "P4/mbm", "spin": "none, so any magnetic order is left out", "terminating_element": null, "segregated_element": null, "method": "Periodic cells of alternating semiconductor and contact, each with two interfaces and its own orientation of the contact, which takes the strain. The learned potential PET-MAD chose each cell's endings and arrangement. Our DFT code then relaxed all but the semiconductor's middle in r²SCAN (PAW, 480 eV). A barrier joins r²SCAN's Fermi level to the bulk's HSE06 band edges through the electrostatic potential in that middle, with spin–orbit coupling in the valence edge. It and the interface energy are means of the cell's two interfaces. The interface energy is against the bulk semiconductor and the strained contact, whose strain energy is the learned potential's, at the chemical potentials given, which are in the middle of any range that is left free, and against the pure element for any added atoms. That with no reservoir has each cell at the potentials that favour it least, of those that the two crystals allow. A relaxation has settled once its forces are under 0.12 eV/Å and the next step promises under 0.03 eV, or once they are under 0.35 eV/Å and two steps have gained under 0.03 eV.", "check_against_measurements": {"summary": "The calculated electron barriers were compared with 84 published values, for cleanly laid metals and a few silicides on 16 semiconductors, and their difference between two semiconductors under one contact was 0.42 eV off (root mean square), or 0.38 eV without two partly finished cases. Diamond, SiC, GaN and ZnO were then set aside, as their barriers had been 0.6 to 1.2 eV off in separate checks of changing the contact, and on the other eleven it was 0.30 eV off, against 0.58 eV for predicting none, with barriers that were 0.16 eV too low on average, and nearly 0.4 eV on ZnS, ZnTe and CdTe. The difference between two contacts on one III–V crystal was worse than predicting none, and so was that between two nitrides or other such compounds on Si or Ge. On Ge, counting a later comparison, six of the seven contacts that were calculated under 0.35 eV measure 0.49 to 0.60. The ordered alloys, InAs, GaSb, AlSb, AlP, BP, BAs, BeTe, CdSe, the polar faces of CdS, compound contacts on any of these but Si and Ge, hole barriers, interface energies and the effect of changing the face are unchecked.", "properties": {"electron barrier": {"bar": "missed, with an error in a change of 0.42 eV, against a bar of 0.40 and 1.50 for predicting no change, once two partly finished cases are counted", "least_change_taken_as_resolved": "0.45 eV"}}, "failed": {"a barrier's change between two contacts on one III–V crystal": "an error in a change of 0.22 eV, against a bar of 0.40 and 0.17 for predicting no change", "a barrier's change between two nitrides or other such compounds on Si or Ge": "an error in a change of 0.36 eV, against a bar of 0.40 and 0.26 for predicting no change"}}, "notes": ["every interface is clean and at 0 K; the search lets the outer 3 to 4 Å of each crystal mix, which for a reactive metal can take up most or all of the contact, as that may be only 11 Å thick", "the search is short and can miss the lowest arrangement, and the barriers have no image lowering or band bending", "the k-mesh is shifted to leave out the zone's centre, so states at a band's very edge aren't sampled; a negative barrier means that the Fermi level lies in the band, and its size is rough", "VASP supplied the band edges' small steps from the k-mesh to the true extrema, and the spin–orbit shift"], "electron_barrier_eV": 0.9, "hole_barrier_eV": 1.06, "hse06_band_gap_eV": 1.96, "interface_energy_J_per_m2": 1.05, "interface_energy_with_no_reservoir_J_per_m2": 1.56, "values_are": "means over the cells", "cells_without_a_result": 0, "barrier_standard_error_eV": 0.08, "barrier_standard_error_is": "from the 0.14 eV by which such a contact's cells usually scatter", "chemical_potentials_against_the_elements_eV": {"Zn": -0.57, "Te": -0.57, "Hf": -0.7, "Si": -1.05}, "cells": [{"contact_face": "(110)", "contact_strains_percent": [0.8, -3.5], "area_angstrom2": 105.8, "formula": "Hf63Si36Te55Zn51", "electron_barrier_eV": 0.9, "hole_barrier_eV": 1.06, "interface_energy_J_per_m2": 1.01, "rough_electron_barriers_at_the_semiconductors_upper_and_lower_faces_from_the_field_in_its_middle_eV": [1.01, 0.79], "k_mesh": [4, 4, 1], "largest_force_eV_per_angstrom": 0.072, "relaxation_settled": true, "thickest_mixed_layer_angstrom": 0.1, "contact_atoms": 99, "contact_atoms_over_3.6_angstrom_from_the_semiconductors": 71, "structure_from_the_learned_potential": {"lattice_angstrom": [[8.647, 6.115, 0.0], [-8.647, 6.115, 0.0], [3.429, 2.879, 45.996]], "species": ["Si", "Hf", "Hf", "Si", "Hf", "Si", "Hf", "Si", "Hf", "Hf", "Si", "Si", "Si", "Si", "Si", "Hf", "Hf", "Hf", "Hf", "Hf", "Hf", "Hf", "Hf", "Hf", "Hf", "Hf", "Hf", "Te", "Te", "Zn", "Te", "Zn", "Zn", "Te", "Te", "Te", "Te", "Te", "Zn", "Zn", "Te", "Zn", "Zn", "Zn", "Te", "Zn", "Te", "Zn", "Te", "Te", "Zn", "Te", "Te", "Te", "Te", "Zn", "Zn", "Zn", "Zn", "Te", "Te", "Te", "Te", "Zn", "Zn", "Zn", "Zn", "Te", "Te", "Te", "Te", "Zn", "Zn", "Zn", "Zn", "Te", "Te", "Te", "Te", "Zn", "Zn", "Zn", "Zn", "Te", "Te", "Te", "Te", "Zn", "Zn", "Zn", "Zn", "Te", "Te", "Te", "Te", "Zn", "Zn", "Zn", "Zn", "Te", "Zn", "Te", "Te", "Zn", "Te", "Zn", "Zn", "Zn", "Zn", "Te", "Te", "Zn", "Te", "Zn", "Te", "Zn", "Zn", "Zn", "Te", "Te", "Te", "Te", "Zn", "Te", "Zn", "Zn", "Te", "Te", "Te", "Te", "Te", "Hf", "Hf", "Zn", "Zn", "Hf", "Hf", "Hf", "Hf", "Hf", "Hf", "Hf", "Si", "Si", "Si", "Si", "Si", "Si", "Si", "Si", "Si", "Hf", "Hf", "Hf", "Hf", "Hf", "Hf", "Si", "Si", "Si", "Hf", "Hf", "Hf", "Hf", "Hf", "Hf", "Hf", "Hf", "Hf", "Hf", "Hf", "Hf", "Si", "Si", "Si", "Si", "Si", "Si", "Si", "Si", "Si", "Hf", "Hf", "Hf", "Hf", "Hf", "Hf", "Si", "Si", "Si", "Hf", "Hf", "Hf", "Hf", "Hf", "Hf", "Hf", "Hf", "Hf", "Hf", "Hf", "Hf", "Si", "Si", "Si"], "cartesian_positions_angstrom": [[-0.609, 9.335, -17.083], [2.51, 4.648, -17.06], [0.522, 1.817, -17.06], [0.826, 11.369, -17.069], [-0.352, 6.67, -17.02], [5.142, 5.27, -17.055], [-3.242, 8.704, -17.041], [6.561, 7.264, -17.046], [-2.36, 3.834, -17.0], [-5.221, 5.894, -17.003], [2.256, 7.336, -16.998], [3.671, 9.333, -16.98], [2.931, 2.225, -15.843], [0.06, 4.252, -15.786], [-2.781, 6.27, -15.78], [-1.301, 11.322, -15.413], [4.431, 7.287, -15.34], [1.485, 9.39, -15.322], [4.324, 4.25, -14.621], [-1.361, 8.349, -14.604], [-1.275, 2.105, -14.583], [-7.16, 6.339, -14.545], [1.588, 6.233, -14.507], [-4.167, 4.248, -14.458], [-4.275, 7.358, -13.912], [1.51, 3.236, -13.86], [-1.285, 5.384, -13.793], [5.957, 6.01, -13.049], [2.834, 8.385, -12.953], [-0.022, 10.503, -12.913], [-2.179, 3.237, -12.216], [3.034, 5.054, -12.164], [-4.096, 5.498, -11.927], [-2.061, 7.642, -11.936], [-6.44, 7.435, -11.837], [-0.027, 10.712, -10.044], [0.124, 4.78, -9.797], [4.257, 4.56, -9.79], [-2.165, 9.213, -9.691], [2.079, 3.067, -9.617], [-4.326, 4.635, -9.491], [-2.012, 3.339, -9.447], [2.105, 9.411, -9.406], [-0.01, 12.16, -7.632], [6.498, 7.597, -7.614], [4.322, 6.076, -7.596], [-2.13, 7.669, -7.572], [0.022, 6.086, -7.553], [2.173, 7.621, -7.551], [-6.538, 7.615, -7.536], [-4.324, 6.247, -7.421], [-4.324, 4.586, -5.405], [0.0, 10.701, -5.405], [0.0, 4.586, -5.405], [4.324, 4.586, -5.405], [-2.162, 9.172, -5.405], [2.162, 3.057, -5.405], [2.162, 9.172, -5.405], [-2.162, 3.057, -5.405], [-2.162, 7.643, -3.243], [2.162, 1.529, -3.243], [2.162, 7.643, -3.243], [-2.162, 1.529, -3.243], [-8.647, 6.115, -3.243], [4.324, 6.115, -3.243], [-4.324, 6.115, -3.243], [0.0, 6.115, -3.243], [0.0, 10.701, -1.081], [4.324, 4.586, -1.081], [-4.324, 4.586, -1.081], [0.0, 4.586, -1.081], [2.162, 3.057, -1.081], [-2.162, 3.057, -1.081], [-2.162, 9.172, -1.081], [2.162, 9.172, -1.081], [2.162, 1.529, 1.081], [-2.162, 1.529, 1.081], [-2.162, 7.643, 1.081], [2.162, 7.643, 1.081], [4.324, 6.115, 1.081], [0.0, 6.115, 1.081], [-8.647, 6.115, 1.081], [-4.324, 6.115, 1.081], [4.324, 4.586, 3.243], [0.0, 4.586, 3.243], [0.0, 10.701, 3.243], [-4.324, 4.586, 3.243], [-2.162, 3.057, 3.243], [2.162, 9.172, 3.243], [2.162, 3.057, 3.243], [-2.162, 9.172, 3.243], [-2.162, 1.529, 5.405], [2.162, 7.643, 5.405], [2.162, 1.529, 5.405], [-2.162, 7.643, 5.405], [0.0, 6.115, 5.405], [-4.324, 6.115, 5.405], [4.324, 6.115, 5.405], [0.0, 0.0, 5.405], [4.319, 4.574, 7.522], [-2.17, 9.169, 7.537], [-0.013, 10.702, 7.568], [0.024, 4.581, 7.567], [-2.14, 3.057, 7.567], [-4.328, 4.569, 7.58], [2.145, 9.176, 7.572], [2.172, 3.024, 7.581], [4.332, 6.199, 9.581], [0.051, 6.207, 9.639], [-2.216, 7.544, 9.655], [-2.095, 1.531, 9.74], [-4.395, 6.05, 9.769], [-6.504, 7.624, 9.79], [0.028, 12.128, 9.802], [2.18, 7.7, 9.785], [-2.196, 9.495, 11.316], [2.274, 3.387, 11.613], [-2.122, 3.243, 11.717], [4.388, 4.827, 11.763], [0.033, 4.734, 11.862], [-0.001, 10.624, 11.953], [-4.414, 4.496, 11.963], [2.073, 9.019, 12.127], [-2.628, 7.282, 14.517], [-0.17, 5.124, 14.51], [-4.436, 5.24, 14.529], [-7.335, 6.626, 14.582], [-1.849, 2.836, 14.59], [2.823, 3.467, 14.639], [6.393, 5.096, 14.662], [2.117, 8.225, 14.833], [-3.606, 9.275, 16.407], [-0.854, 0.854, 16.417], [-0.711, 10.106, 16.479], [4.857, 6.168, 16.488], [-3.952, 3.004, 16.477], [2.008, 5.365, 16.485], [-0.592, 7.175, 16.496], [-6.529, 4.827, 16.499], [2.072, 2.016, 17.154], [-3.69, 6.073, 17.174], [-0.801, 4.111, 17.172], [3.344, 7.248, 17.905], [0.799, 9.035, 17.911], [6.399, 5.08, 17.943], [-4.415, 8.138, 18.849], [-0.087, 2.029, 18.848], [1.346, 4.035, 18.865], [-2.95, 4.074, 18.882], [-5.841, 6.128, 18.879], [-1.552, 6.088, 18.894], [5.938, 7.517, 18.976], [-1.792, 8.76, 18.982], [3.946, 4.707, 18.981], [0.201, 11.57, 18.99], [1.051, 6.694, 19.105], [3.095, 9.583, 19.111], [6.397, 5.08, 20.276], [3.535, 7.107, 20.279], [0.615, 9.166, 20.282], [-3.698, 6.104, 20.652], [2.073, 2.026, 20.631], [-0.8, 4.058, 20.647], [-6.581, 5.114, 21.473], [-0.798, 1.018, 21.446], [-3.659, 3.047, 21.473], [-3.708, 9.144, 21.446], [2.078, 5.046, 21.47], [-0.841, 7.11, 21.475], [-0.813, 10.181, 22.275], [4.961, 6.098, 22.275], [2.075, 8.139, 22.27], [-5.134, 7.125, 22.714], [0.634, 3.037, 22.715], [-2.248, 5.079, 22.715], [5.686, 4.072, 23.97], [2.804, 6.112, 23.97], [-0.079, 8.15, 23.972], [1.345, 10.164, 23.969], [7.111, 6.088, 23.972], [4.227, 8.127, 23.973], [-2.692, 7.51, 23.958], [3.07, 3.434, 23.961], [0.19, 5.472, 23.957], [-4.686, 4.69, 23.956], [-7.57, 6.73, 23.961], [-1.806, 2.651, 23.958], [-5.124, 7.115, 25.176], [0.626, 3.047, 25.182], [-2.244, 5.08, 25.18], [2.071, 8.139, 25.688], [-0.803, 10.173, 25.695], [4.95, 6.103, 25.692], [-0.811, 7.111, 26.474], [-3.684, 9.149, 26.45], [2.055, 5.084, 26.458], [-6.565, 5.074, 26.453], [-0.812, 1.01, 26.452], [-3.695, 3.055, 26.467], [-3.67, 6.101, 27.22], [2.081, 2.023, 27.205], [-0.816, 4.072, 27.239], [0.64, 9.143, 27.733], [6.394, 5.079, 27.708], [3.5, 7.125, 27.724]]}, "structure_relaxed_in_r2scan": {"lattice_angstrom": [[8.647, 6.115, 0.0], [-8.647, 6.115, 0.0], [3.419, 2.876, 46.029]], "species": ["Si", "Hf", "Hf", "Si", "Hf", "Si", "Hf", "Si", "Hf", "Hf", "Si", "Si", "Si", "Si", "Si", "Hf", "Hf", "Hf", "Hf", "Hf", "Hf", "Hf", "Hf", "Hf", "Hf", "Hf", "Hf", "Te", "Te", "Zn", "Te", "Zn", "Zn", "Te", "Te", "Te", "Te", "Te", "Zn", "Zn", "Te", "Zn", "Zn", "Zn", "Te", "Zn", "Te", "Zn", "Te", "Te", "Zn", "Te", "Te", "Te", "Te", "Zn", "Zn", "Zn", "Zn", "Te", "Te", "Te", "Te", "Zn", "Zn", "Zn", "Zn", "Te", "Te", "Te", "Te", "Zn", "Zn", "Zn", "Zn", "Te", "Te", "Te", "Te", "Zn", "Zn", "Zn", "Zn", "Te", "Te", "Te", "Te", "Zn", "Zn", "Zn", "Zn", "Te", "Te", "Te", "Te", "Zn", "Zn", "Zn", "Zn", "Te", "Zn", "Te", "Te", "Zn", "Te", "Zn", "Zn", "Zn", "Zn", "Te", "Te", "Zn", "Te", "Zn", "Te", "Zn", "Zn", "Zn", "Te", "Te", "Te", "Te", "Zn", "Te", "Zn", "Zn", "Te", "Te", "Te", "Te", "Te", "Hf", "Hf", "Zn", "Zn", "Hf", "Hf", "Hf", "Hf", "Hf", "Hf", "Hf", "Si", "Si", "Si", "Si", "Si", "Si", "Si", "Si", "Si", "Hf", "Hf", "Hf", "Hf", "Hf", "Hf", "Si", "Si", "Si", "Hf", "Hf", "Hf", "Hf", "Hf", "Hf", "Hf", "Hf", "Hf", "Hf", "Hf", "Hf", "Si", "Si", "Si", "Si", "Si", "Si", "Si", "Si", "Si", "Hf", "Hf", "Hf", "Hf", "Hf", "Hf", "Si", "Si", "Si", "Hf", "Hf", "Hf", "Hf", "Hf", "Hf", "Hf", "Hf", "Hf", "Hf", "Hf", "Hf", "Si", "Si", "Si"], "cartesian_positions_angstrom": [[-0.606, 9.341, -17.078], [2.529, 4.652, -17.065], [0.528, 1.81, -17.069], [0.829, 11.369, -17.068], [-0.34, 6.672, -17.033], [5.151, 5.277, -17.069], [-3.234, 8.719, -17.071], [6.565, 7.281, -17.057], [-2.348, 3.846, -17.018], [-5.213, 5.894, -17.038], [2.268, 7.326, -17.014], [3.688, 9.329, -17.003], [2.95, 2.217, -15.874], [0.086, 4.241, -15.824], [-2.792, 6.308, -15.818], [-1.306, 11.348, -15.42], [4.438, 7.271, -15.325], [1.508, 9.372, -15.334], [4.385, 4.23, -14.636], [-1.363, 8.366, -14.597], [-1.292, 2.141, -14.595], [-7.12, 6.306, -14.573], [1.558, 6.272, -14.549], [-4.174, 4.261, -14.516], [-4.296, 7.354, -13.916], [1.559, 3.232, -13.887], [-1.312, 5.357, -13.876], [5.991, 6.024, -13.034], [2.862, 8.367, -12.972], [-0.026, 10.49, -12.948], [-2.068, 3.288, -12.176], [2.987, 5.102, -12.234], [-4.15, 5.486, -11.957], [-2.097, 7.63, -11.928], [-6.514, 7.43, -11.825], [-0.048, 10.709, -10.032], [0.135, 4.785, -9.744], [4.251, 4.564, -9.819], [-2.178, 9.198, -9.71], [2.089, 3.067, -9.618], [-4.342, 4.621, -9.507], [-2.013, 3.359, -9.432], [2.073, 9.434, -9.35], [-0.017, 12.149, -7.657], [6.499, 7.597, -7.607], [4.324, 6.061, -7.63], [-2.141, 7.671, -7.558], [0.013, 6.095, -7.541], [2.173, 7.617, -7.528], [-6.545, 7.61, -7.528], [-4.33, 6.24, -7.451], [-4.324, 4.586, -5.405], [0.0, 10.701, -5.405], [0.0, 4.586, -5.405], [4.324, 4.586, -5.405], [-2.162, 9.172, -5.405], [2.162, 3.057, -5.405], [2.162, 9.172, -5.405], [-2.162, 3.057, -5.405], [-2.162, 7.643, -3.243], [2.162, 1.529, -3.243], [2.162, 7.643, -3.243], [-2.162, 1.529, -3.243], [-8.647, 6.115, -3.243], [4.324, 6.115, -3.243], [-4.324, 6.115, -3.243], [0.0, 6.115, -3.243], [0.0, 10.701, -1.081], [4.324, 4.586, -1.081], [-4.324, 4.586, -1.081], [0.0, 4.586, -1.081], [2.162, 3.057, -1.081], [-2.162, 3.057, -1.081], [-2.162, 9.172, -1.081], [2.162, 9.172, -1.081], [2.162, 1.529, 1.081], [-2.162, 1.529, 1.081], [-2.162, 7.643, 1.081], [2.162, 7.643, 1.081], [4.324, 6.115, 1.081], [0.0, 6.115, 1.081], [-8.647, 6.115, 1.081], [-4.324, 6.115, 1.081], [4.324, 4.586, 3.243], [0.0, 4.586, 3.243], [0.0, 10.701, 3.243], [-4.324, 4.586, 3.243], [-2.162, 3.057, 3.243], [2.162, 9.172, 3.243], [2.162, 3.057, 3.243], [-2.162, 9.172, 3.243], [-2.162, 1.529, 5.405], [2.162, 7.643, 5.405], [2.162, 1.529, 5.405], [-2.162, 7.643, 5.405], [0.0, 6.115, 5.405], [-4.324, 6.115, 5.405], [4.324, 6.115, 5.405], [0.0, 0.0, 5.405], [4.32, 4.575, 7.514], [-2.168, 9.17, 7.547], [-0.013, 10.708, 7.559], [0.026, 4.586, 7.56], [-2.14, 3.064, 7.579], [-4.328, 4.576, 7.575], [2.145, 9.185, 7.578], [2.169, 3.026, 7.596], [4.332, 6.198, 9.579], [0.063, 6.202, 9.654], [-2.213, 7.539, 9.644], [-2.103, 1.545, 9.744], [-4.406, 6.053, 9.783], [-6.506, 7.636, 9.799], [0.019, 12.141, 9.8], [2.184, 7.702, 9.766], [-2.205, 9.509, 11.286], [2.271, 3.384, 11.656], [-2.123, 3.283, 11.723], [4.384, 4.838, 11.757], [0.041, 4.752, 11.867], [-0.006, 10.627, 11.918], [-4.426, 4.507, 11.956], [2.071, 9.022, 12.124], [-2.643, 7.244, 14.534], [-0.169, 5.135, 14.542], [-4.448, 5.198, 14.547], [-7.331, 6.644, 14.586], [-1.842, 2.87, 14.601], [2.829, 3.442, 14.631], [6.402, 5.101, 14.648], [2.126, 8.205, 14.775], [-3.6, 9.286, 16.431], [-0.862, 0.851, 16.445], [-0.729, 10.11, 16.485], [4.875, 6.156, 16.49], [-3.947, 2.963, 16.479], [2.049, 5.336, 16.49], [-0.591, 7.215, 16.489], [-6.559, 4.826, 16.505], [2.077, 2.01, 17.13], [-3.7, 6.07, 17.154], [-0.786, 4.104, 17.149], [3.344, 7.236, 17.877], [0.799, 9.039, 17.89], [6.4, 5.08, 17.974], [-4.414, 8.142, 18.844], [-0.085, 2.019, 18.843], [1.352, 4.04, 18.866], [-2.953, 4.062, 18.852], [-5.847, 6.115, 18.876], [-1.546, 6.1, 18.862], [5.948, 7.523, 18.997], [-1.802, 8.752, 19.002], [3.945, 4.69, 18.999], [0.203, 11.584, 19.008], [1.054, 6.683, 19.076], [3.096, 9.586, 19.082], [6.397, 5.082, 20.294], [3.526, 7.11, 20.265], [0.622, 9.159, 20.27], [-3.685, 6.103, 20.623], [2.075, 2.022, 20.614], [-0.81, 4.059, 20.62], [-6.568, 5.1, 21.482], [-0.799, 1.025, 21.471], [-3.671, 3.051, 21.486], [-3.704, 9.14, 21.471], [2.072, 5.06, 21.479], [-0.82, 7.106, 21.488], [-0.808, 10.175, 22.275], [4.955, 6.099, 22.278], [2.077, 8.138, 22.274], [-5.131, 7.123, 22.705], [0.634, 3.041, 22.706], [-2.246, 5.079, 22.703], [5.685, 4.066, 23.972], [2.799, 6.103, 23.978], [-0.08, 8.142, 23.98], [1.349, 10.173, 23.976], [7.112, 6.095, 23.972], [4.23, 8.133, 23.979], [-2.698, 7.501, 23.961], [3.063, 3.425, 23.96], [0.182, 5.464, 23.966], [-4.68, 4.696, 23.961], [-7.561, 6.741, 23.959], [-1.798, 2.659, 23.959], [-5.126, 7.115, 25.198], [0.627, 3.046, 25.201], [-2.247, 5.081, 25.201], [2.071, 8.135, 25.697], [-0.803, 10.173, 25.703], [4.954, 6.104, 25.7], [-0.806, 7.109, 26.473], [-3.688, 9.148, 26.454], [2.061, 5.082, 26.463], [-6.561, 5.08, 26.455], [-0.808, 1.01, 26.456], [-3.689, 3.055, 26.469], [-3.68, 6.098, 27.25], [2.078, 2.022, 27.236], [-0.816, 4.063, 27.255], [0.639, 9.152, 27.737], [6.395, 5.08, 27.714], [3.506, 7.124, 27.733]]}}, {"contact_face": "(110)", "contact_strains_percent": [7.0, 2.3], "area_angstrom2": 79.3, "formula": "Hf29Si16Te41Zn39", "electron_barrier_eV": 0.97, "hole_barrier_eV": 0.98, "interface_energy_J_per_m2": 0.93, "rough_electron_barriers_at_the_semiconductors_upper_and_lower_faces_from_the_field_in_its_middle_eV": [1.13, 0.82], "k_mesh": [4, 4, 1], "largest_force_eV_per_angstrom": 0.075, "relaxation_settled": true, "thickest_mixed_layer_angstrom": 0.8, "contact_atoms": 45, "contact_atoms_over_3.6_angstrom_from_the_semiconductors": 22, "structure_from_the_learned_potential": {"lattice_angstrom": [[4.324, 6.115, 0.0], [-8.647, 6.115, 0.0], [3.848, -2.918, 40.187]], "species": ["Hf", "Hf", "Si", "Si", "Si", "Si", "Hf", "Hf", "Si", "Si", "Hf", "Hf", "Hf", "Hf", "Hf", "Hf", "Hf", "Zn", "Te", "Te", "Zn", "Te", "Te", "Zn", "Te", "Te", "Te", "Zn", "Zn", "Zn", "Te", "Te", "Zn", "Zn", "Te", "Zn", "Te", "Te", "Te", "Zn", "Zn", "Zn", "Te", "Te", "Te", "Zn", "Zn", "Zn", "Te", "Te", "Te", "Zn", "Zn", "Zn", "Te", "Te", "Te", "Zn", "Zn", "Zn", "Te", "Te", "Te", "Zn", "Zn", "Zn", "Te", "Te", "Te", "Zn", "Zn", "Zn", "Zn", "Zn", "Te", "Te", "Zn", "Te", "Te", "Te", "Zn", "Zn", "Te", "Zn", "Zn", "Zn", "Zn", "Te", "Te", "Te", "Te", "Te", "Zn", "Te", "Te", "Hf", "Zn", "Hf", "Hf", "Hf", "Zn", "Hf", "Hf", "Si", "Si", "Si", "Si", "Hf", "Hf", "Hf", "Si", "Si", "Hf", "Si", "Si", "Hf", "Hf", "Hf", "Hf", "Hf", "Hf", "Hf", "Hf", "Si", "Si"], "cartesian_positions_angstrom": [[-6.745, 7.743, -16.976], [-3.758, 5.62, -16.99], [-0.968, 5.946, -16.952], [1.277, 4.375, -16.941], [-0.886, 1.297, -16.94], [-3.139, 2.895, -16.939], [-4.556, 10.788, -16.902], [-1.617, 8.698, -16.88], [-4.205, 8.153, -15.752], [-6.293, 5.211, -15.748], [1.214, 6.721, -15.418], [-0.924, 3.606, -15.413], [2.322, 3.526, -14.478], [0.284, 0.642, -14.476], [-2.117, 6.606, -14.479], [-4.185, 3.692, -14.462], [-3.208, 9.821, -14.048], [-5.091, 6.559, -14.072], [0.187, 5.149, -13.283], [-1.991, 2.087, -13.174], [-4.899, 11.254, -12.3], [-1.519, 8.435, -12.258], [-6.69, 7.804, -12.244], [-3.511, 5.429, -12.234], [-0.002, 4.692, -9.771], [-4.4, 10.651, -9.756], [-4.265, 4.762, -9.728], [-2.105, 9.3, -9.737], [2.028, 3.055, -9.694], [-2.112, 3.405, -9.218], [-2.122, 7.704, -7.624], [-6.517, 7.616, -7.59], [-4.332, 12.197, -7.568], [-0.027, 6.067, -7.56], [2.144, 7.587, -7.542], [-4.295, 6.212, -7.493], [-4.324, 4.586, -5.405], [-4.324, 10.701, -5.405], [0.0, 4.586, -5.405], [-2.162, 9.172, -5.405], [-6.486, 9.172, -5.405], [-2.162, 3.057, -5.405], [-2.162, 7.643, -3.243], [-6.486, 7.643, -3.243], [-2.162, 1.529, -3.243], [-4.324, 6.115, -3.243], [-8.647, 6.115, -3.243], [0.0, 6.115, -3.243], [-4.324, 4.586, -1.081], [-4.324, 10.701, -1.081], [0.0, 4.586, -1.081], [-2.162, 9.172, -1.081], [-6.486, 9.172, -1.081], [-2.162, 3.057, -1.081], [-2.162, 7.643, 1.081], [-6.486, 7.643, 1.081], [-2.162, 1.529, 1.081], [-4.324, 6.115, 1.081], [-8.647, 6.115, 1.081], [0.0, 6.115, 1.081], [-4.324, 4.586, 3.243], [-4.324, 10.701, 3.243], [0.0, 4.586, 3.243], [-2.162, 9.172, 3.243], [-6.486, 9.172, 3.243], [-2.162, 3.057, 3.243], [-2.162, 7.643, 5.405], [-6.486, 7.643, 5.405], [-2.162, 1.529, 5.405], [-4.324, 6.115, 5.405], [-8.647, 6.115, 5.405], [0.0, 6.115, 5.405], [-2.153, 9.226, 7.496], [-6.493, 9.176, 7.542], [-4.297, 4.594, 7.566], [-0.001, 4.583, 7.584], [-2.153, 3.03, 7.587], [-4.341, 10.712, 7.608], [-2.118, 7.653, 9.599], [-6.526, 7.605, 9.67], [-4.303, 6.169, 9.694], [0.01, 6.131, 9.727], [2.172, 7.629, 9.804], [-4.334, 12.167, 9.845], [-2.011, 9.469, 11.422], [-2.275, 3.304, 11.715], [-6.496, 9.156, 11.77], [-0.009, 4.62, 11.947], [-4.297, 4.885, 11.963], [-4.304, 10.561, 12.017], [-6.987, 7.411, 13.801], [-1.774, 8.282, 13.875], [-0.6, 5.371, 14.464], [-2.335, 2.44, 14.545], [2.437, 5.113, 15.038], [-3.643, 9.895, 15.354], [-5.3, 6.49, 15.599], [-4.636, 3.745, 15.925], [-0.111, 0.917, 15.985], [-2.529, 6.764, 16.079], [1.772, 2.921, 16.177], [0.725, 6.848, 16.822], [-1.403, 3.855, 16.864], [-6.83, 5.295, 17.163], [-4.568, 8.287, 17.226], [-1.37, 1.467, 18.367], [-3.574, 3.021, 18.374], [-5.08, 10.902, 18.321], [-2.057, 8.847, 18.396], [-4.256, 5.754, 18.433], [0.751, 4.547, 18.441], [-1.408, 6.098, 18.459], [-7.197, 7.828, 18.549], [-4.632, 8.37, 19.639], [-6.84, 5.266, 19.622], [0.764, 6.847, 20.042], [-1.394, 3.762, 20.065], [1.87, 3.808, 20.804], [-0.365, 0.658, 20.817], [-2.476, 6.844, 20.837], [-4.65, 3.752, 20.82], [-3.557, 9.876, 21.6], [-5.735, 6.817, 21.573], [-0.316, 5.306, 22.005], [-2.484, 2.237, 22.009]]}, "structure_relaxed_in_r2scan": {"lattice_angstrom": [[4.324, 6.115, 0.0], [-8.647, 6.115, 0.0], [3.85, -2.908, 40.204]], "species": ["Hf", "Hf", "Si", "Si", "Si", "Si", "Hf", "Hf", "Si", "Si", "Hf", "Hf", "Hf", "Hf", "Hf", "Hf", "Hf", "Zn", "Te", "Te", "Zn", "Te", "Te", "Zn", "Te", "Te", "Te", "Zn", "Zn", "Zn", "Te", "Te", "Zn", "Zn", "Te", "Zn", "Te", "Te", "Te", "Zn", "Zn", "Zn", "Te", "Te", "Te", "Zn", "Zn", "Zn", "Te", "Te", "Te", "Zn", "Zn", "Zn", "Te", "Te", "Te", "Zn", "Zn", "Zn", "Te", "Te", "Te", "Zn", "Zn", "Zn", "Te", "Te", "Te", "Zn", "Zn", "Zn", "Zn", "Zn", "Te", "Te", "Zn", "Te", "Te", "Te", "Zn", "Zn", "Te", "Zn", "Zn", "Zn", "Zn", "Te", "Te", "Te", "Te", "Te", "Zn", "Te", "Te", "Hf", "Zn", "Hf", "Hf", "Hf", "Zn", "Hf", "Hf", "Si", "Si", "Si", "Si", "Hf", "Hf", "Hf", "Si", "Si", "Hf", "Si", "Si", "Hf", "Hf", "Hf", "Hf", "Hf", "Hf", "Hf", "Hf", "Si", "Si"], "cartesian_positions_angstrom": [[-6.728, 7.726, -16.97], [-3.741, 5.599, -16.983], [-0.929, 5.927, -16.955], [1.263, 4.358, -16.937], [-0.891, 1.305, -16.945], [-3.111, 2.843, -16.943], [-4.553, 10.774, -16.878], [-1.614, 8.685, -16.908], [-4.181, 8.133, -15.776], [-6.275, 5.179, -15.78], [1.262, 6.678, -15.384], [-0.928, 3.593, -15.395], [2.313, 3.462, -14.498], [0.337, 0.661, -14.511], [-2.126, 6.604, -14.504], [-4.193, 3.692, -14.495], [-3.212, 9.82, -14.079], [-5.087, 6.541, -14.154], [0.197, 5.14, -13.263], [-1.981, 2.055, -13.142], [-4.867, 11.33, -12.323], [-1.577, 8.423, -12.246], [-6.614, 7.772, -12.201], [-3.534, 5.447, -12.255], [-0.01, 4.684, -9.761], [-4.43, 10.684, -9.748], [-4.278, 4.769, -9.729], [-2.137, 9.334, -9.77], [2.027, 3.04, -9.716], [-2.132, 3.416, -9.202], [-2.13, 7.727, -7.628], [-6.514, 7.624, -7.574], [-4.332, 12.202, -7.577], [-0.047, 6.072, -7.572], [2.135, 7.587, -7.525], [-4.291, 6.214, -7.51], [-4.324, 4.586, -5.405], [-4.324, 10.701, -5.405], [0.0, 4.586, -5.405], [-2.162, 9.172, -5.405], [-6.486, 9.172, -5.405], [-2.162, 3.057, -5.405], [-2.162, 7.643, -3.243], [-6.486, 7.643, -3.243], [-2.162, 1.529, -3.243], [-4.324, 6.115, -3.243], [-8.647, 6.115, -3.243], [0.0, 6.115, -3.243], [-4.324, 4.586, -1.081], [-4.324, 10.701, -1.081], [0.0, 4.586, -1.081], [-2.162, 9.172, -1.081], [-6.486, 9.172, -1.081], [-2.162, 3.057, -1.081], [-2.162, 7.643, 1.081], [-6.486, 7.643, 1.081], [-2.162, 1.529, 1.081], [-4.324, 6.115, 1.081], [-8.647, 6.115, 1.081], [0.0, 6.115, 1.081], [-4.324, 4.586, 3.243], [-4.324, 10.701, 3.243], [0.0, 4.586, 3.243], [-2.162, 9.172, 3.243], [-6.486, 9.172, 3.243], [-2.162, 3.057, 3.243], [-2.162, 7.643, 5.405], [-6.486, 7.643, 5.405], [-2.162, 1.529, 5.405], [-4.324, 6.115, 5.405], [-8.647, 6.115, 5.405], [0.0, 6.115, 5.405], [-2.154, 9.232, 7.503], [-6.5, 9.18, 7.549], [-4.302, 4.608, 7.558], [-0.005, 4.593, 7.586], [-2.162, 3.041, 7.595], [-4.346, 10.712, 7.575], [-2.125, 7.667, 9.601], [-6.536, 7.618, 9.662], [-4.312, 6.181, 9.704], [0.002, 6.141, 9.749], [2.159, 7.649, 9.792], [-4.351, 12.179, 9.809], [-2.047, 9.504, 11.42], [-2.292, 3.305, 11.741], [-6.497, 9.157, 11.787], [-0.025, 4.626, 11.952], [-4.313, 4.897, 11.953], [-4.338, 10.622, 11.93], [-6.924, 7.391, 13.788], [-1.84, 8.355, 13.881], [-0.564, 5.409, 14.469], [-2.373, 2.446, 14.564], [2.427, 5.135, 15.006], [-3.695, 9.866, 15.432], [-5.299, 6.524, 15.68], [-4.664, 3.717, 15.987], [-0.082, 0.909, 15.988], [-2.478, 6.793, 16.118], [1.775, 2.949, 16.187], [0.752, 6.827, 16.822], [-1.373, 3.864, 16.864], [-6.784, 5.258, 17.173], [-4.539, 8.244, 17.284], [-1.359, 1.466, 18.384], [-3.532, 2.988, 18.395], [-5.047, 10.886, 18.324], [-2.046, 8.822, 18.436], [-4.212, 5.729, 18.443], [0.774, 4.537, 18.434], [-1.378, 6.087, 18.474], [-7.195, 7.814, 18.531], [-4.611, 8.34, 19.674], [-6.806, 5.262, 19.641], [0.785, 6.829, 20.038], [-1.367, 3.755, 20.063], [1.885, 3.792, 20.821], [-0.338, 0.649, 20.835], [-2.463, 6.83, 20.858], [-4.636, 3.746, 20.829], [-3.545, 9.869, 21.621], [-5.711, 6.802, 21.603], [-0.298, 5.301, 22.01], [-2.471, 2.228, 22.006]]}}, {"contact_face": "(100)", "contact_strains_percent": [6.2, -2.8], "area_angstrom2": 105.8, "formula": "Hf43Si24Te48Zn47", "electron_barrier_eV": 0.83, "hole_barrier_eV": 1.13, "interface_energy_J_per_m2": 1.2, "rough_electron_barriers_at_the_semiconductors_upper_and_lower_faces_from_the_field_in_its_middle_eV": [0.71, 0.95], "k_mesh": [4, 2, 1], "largest_force_eV_per_angstrom": 0.08, "relaxation_settled": true, "thickest_mixed_layer_angstrom": 0.6, "contact_atoms": 67, "contact_atoms_over_3.6_angstrom_from_the_semiconductors": 37, "structure_from_the_learned_potential": {"lattice_angstrom": [[4.324, 6.115, 0.0], [-12.971, 6.115, 0.0], [-7.972, -0.113, 37.285]], "species": ["Si", "Si", "Si", "Si", "Hf", "Hf", "Hf", "Hf", "Si", "Si", "Si", "Si", "Hf", "Hf", "Hf", "Hf", "Hf", "Hf", "Hf", "Hf", "Zn", "Zn", "Te", "Te", "Zn", "Te", "Te", "Te", "Te", "Te", "Te", "Zn", "Zn", "Zn", "Zn", "Zn", "Te", "Zn", "Te", "Te", "Zn", "Zn", "Te", "Te", "Te", "Te", "Te", "Zn", "Zn", "Zn", "Zn", "Te", "Te", "Te", "Te", "Zn", "Zn", "Zn", "Zn", "Te", "Te", "Te", "Te", "Zn", "Zn", "Zn", "Zn", "Te", "Te", "Te", "Te", "Zn", "Zn", "Zn", "Zn", "Te", "Te", "Te", "Te", "Zn", "Zn", "Zn", "Zn", "Te", "Te", "Te", "Te", "Zn", "Zn", "Zn", "Zn", "Te", "Zn", "Te", "Zn", "Te", "Zn", "Te", "Zn", "Zn", "Zn", "Zn", "Te", "Zn", "Te", "Te", "Te", "Te", "Te", "Zn", "Te", "Te", "Zn", "Zn", "Hf", "Hf", "Hf", "Zn", "Hf", "Hf", "Hf", "Hf", "Si", "Si", "Si", "Si", "Hf", "Hf", "Hf", "Hf", "Si", "Si", "Si", "Si", "Hf", "Hf", "Hf", "Hf", "Hf", "Hf", "Hf", "Hf", "Si", "Si", "Si", "Si", "Hf", "Hf", "Hf", "Hf", "Si", "Si", "Si", "Si", "Hf", "Hf", "Hf", "Hf", "Hf", "Hf", "Hf", "Hf"], "cartesian_positions_angstrom": [[-3.579, 8.487, -15.975], [-0.329, 0.821, -15.901], [1.818, 3.859, -15.89], [-5.737, 5.404, -15.917], [-7.721, 7.134, -15.064], [-2.364, 2.572, -15.034], [-5.577, 10.139, -14.97], [-0.22, 5.538, -14.976], [-2.219, 7.198, -14.487], [-9.75, 8.759, -14.27], [-11.962, 5.715, -14.193], [-4.414, 4.251, -14.224], [2.647, 5.594, -13.948], [-4.844, 7.114, -13.977], [-7.066, 3.975, -13.945], [0.501, 2.426, -13.848], [-0.262, 8.005, -12.985], [-9.73, 6.423, -12.877], [-7.693, 9.5, -12.815], [-2.428, 5.08, -12.777], [0.389, 5.05, -12.348], [-5.065, 9.67, -12.246], [-6.965, 6.618, -12.176], [-1.879, 1.943, -12.12], [2.522, 3.599, -12.044], [-2.836, 7.869, -11.64], [-11.574, 7.497, -11.118], [-4.29, 4.613, -10.0], [-8.722, 10.55, -9.914], [-8.797, 4.731, -9.681], [-0.065, 4.753, -9.667], [-2.167, 3.182, -9.539], [-6.59, 3.325, -9.492], [-6.469, 9.049, -10.045], [2.04, 3.179, -9.286], [-4.334, 6.067, -7.642], [-2.121, 1.487, -7.584], [-8.64, 12.131, -7.613], [-6.448, 7.67, -7.703], [-2.202, 7.682, -7.55], [-8.583, 6.181, -7.485], [-0.04, 6.224, -7.472], [-10.83, 7.55, -7.406], [-8.647, 4.586, -5.405], [-4.324, 4.586, -5.405], [-8.647, 10.701, -5.405], [0.0, 4.586, -5.405], [-6.486, 9.172, -5.405], [-6.486, 3.057, -5.405], [2.162, 3.057, -5.405], [-2.162, 3.057, -5.405], [-6.486, 7.643, -3.243], [-2.162, 7.643, -3.243], [-10.809, 7.643, -3.243], [-2.162, 1.529, -3.243], [-8.647, 6.115, -3.243], [-4.324, 6.115, -3.243], [-12.971, 6.115, -3.243], [0.0, 6.115, -3.243], [-8.647, 4.586, -1.081], [-4.324, 4.586, -1.081], [-8.647, 10.701, -1.081], [0.0, 4.586, -1.081], [-6.486, 9.172, -1.081], [-6.486, 3.057, -1.081], [-10.809, 9.172, -1.081], [-2.162, 3.057, -1.081], [-6.486, 7.643, 1.081], [-2.162, 7.643, 1.081], [-10.809, 7.643, 1.081], [-2.162, 1.529, 1.081], [-8.647, 6.115, 1.081], [-4.324, 6.115, 1.081], [-12.971, 6.115, 1.081], [0.0, 6.115, 1.081], [-8.647, 4.586, 3.243], [-4.324, 4.586, 3.243], [-8.647, 10.701, 3.243], [0.0, 4.586, 3.243], [-6.486, 9.172, 3.243], [-6.486, 3.057, 3.243], [-10.809, 9.172, 3.243], [-2.162, 3.057, 3.243], [-6.486, 7.643, 5.405], [-2.162, 7.643, 5.405], [-10.809, 7.643, 5.405], [-2.162, 1.529, 5.405], [-8.647, 6.115, 5.405], [-4.324, 6.115, 5.405], [-12.971, 6.115, 5.405], [0.0, 6.115, 5.405], [-8.63, 10.62, 7.46], [2.125, 3.132, 7.456], [-4.364, 4.56, 7.521], [-6.404, 9.187, 7.556], [-0.049, 4.576, 7.582], [-2.223, 3.05, 7.595], [-8.572, 4.596, 7.611], [-2.143, 9.058, 7.65], [-8.646, 12.217, 9.452], [-0.098, 6.348, 9.47], [-8.542, 6.417, 9.493], [-10.862, 7.667, 9.558], [-4.241, 6.141, 9.62], [-6.362, 7.821, 9.88], [-2.143, 1.496, 9.91], [-2.217, 7.706, 9.936], [-4.714, 4.313, 11.436], [-8.663, 10.949, 11.809], [-10.932, 8.064, 12.165], [-1.133, 4.49, 12.354], [-8.901, 6.144, 12.384], [0.93, 7.563, 12.518], [-6.357, 8.938, 12.53], [-0.635, 1.428, 13.059], [-6.042, 6.089, 13.118], [1.617, 4.591, 13.156], [-3.984, 9.087, 13.621], [-3.485, 3.968, 14.093], [-8.825, 8.646, 14.117], [-11.103, 5.49, 14.152], [-1.305, 6.942, 14.19], [-6.169, 3.692, 14.449], [1.423, 2.232, 14.502], [-3.936, 6.758, 14.509], [3.572, 5.341, 14.688], [1.547, 7.015, 15.158], [-6.049, 8.484, 15.233], [-8.185, 5.396, 15.242], [-0.583, 3.898, 15.263], [-10.166, 7.141, 16.108], [-4.795, 2.559, 16.14], [-2.628, 5.573, 16.16], [-8.021, 10.194, 16.184], [2.236, 3.939, 16.542], [-3.156, 8.503, 16.552], [0.09, 0.926, 16.56], [-5.352, 5.449, 16.492], [-8.021, 7.752, 17.548], [-0.462, 6.239, 17.537], [-5.847, 10.82, 17.532], [-2.619, 3.172, 17.546], [2.205, 6.405, 17.884], [-7.509, 4.854, 17.901], [0.05, 3.352, 17.907], [-5.353, 7.896, 17.89], [-8.714, 10.801, 18.754], [-5.465, 3.154, 18.768], [-10.858, 7.75, 18.733], [-3.312, 6.2, 18.77], [-6.652, 9.079, 19.594], [0.892, 7.568, 19.608], [-8.817, 6.03, 19.61], [-1.26, 4.506, 19.624], [1.413, 4.679, 19.957], [-3.988, 9.236, 19.966], [-0.75, 1.607, 19.951], [-6.153, 6.188, 19.979], [-8.825, 8.506, 20.97], [-1.274, 6.926, 21.031], [-11.022, 5.382, 20.936], [-3.442, 3.908, 21.018]]}, "structure_relaxed_in_r2scan": {"lattice_angstrom": [[4.324, 6.115, 0.0], [-12.971, 6.115, 0.0], [-7.97, -0.068, 37.344]], "species": ["Si", "Si", "Si", "Si", "Hf", "Hf", "Hf", "Hf", "Si", "Si", "Si", "Si", "Hf", "Hf", "Hf", "Hf", "Hf", "Hf", "Hf", "Hf", "Zn", "Zn", "Te", "Te", "Zn", "Te", "Te", "Te", "Te", "Te", "Te", "Zn", "Zn", "Zn", "Zn", "Zn", "Te", "Zn", "Te", "Te", "Zn", "Zn", "Te", "Te", "Te", "Te", "Te", "Zn", "Zn", "Zn", "Zn", "Te", "Te", "Te", "Te", "Zn", "Zn", "Zn", "Zn", "Te", "Te", "Te", "Te", "Zn", "Zn", "Zn", "Zn", "Te", "Te", "Te", "Te", "Zn", "Zn", "Zn", "Zn", "Te", "Te", "Te", "Te", "Zn", "Zn", "Zn", "Zn", "Te", "Te", "Te", "Te", "Zn", "Zn", "Zn", "Zn", "Te", "Zn", "Te", "Zn", "Te", "Zn", "Te", "Zn", "Zn", "Zn", "Zn", "Te", "Zn", "Te", "Te", "Te", "Te", "Te", "Zn", "Te", "Te", "Zn", "Zn", "Hf", "Hf", "Hf", "Zn", "Hf", "Hf", "Hf", "Hf", "Si", "Si", "Si", "Si", "Hf", "Hf", "Hf", "Hf", "Si", "Si", "Si", "Si", "Hf", "Hf", "Hf", "Hf", "Hf", "Hf", "Hf", "Hf", "Si", "Si", "Si", "Si", "Hf", "Hf", "Hf", "Hf", "Si", "Si", "Si", "Si", "Hf", "Hf", "Hf", "Hf", "Hf", "Hf", "Hf", "Hf"], "cartesian_positions_angstrom": [[-3.583, 8.446, -16.008], [-0.319, 0.784, -15.942], [1.797, 3.826, -15.918], [-5.724, 5.368, -15.952], [-7.71, 7.116, -15.108], [-2.367, 2.549, -15.082], [-5.605, 10.092, -15.011], [-0.235, 5.484, -15.026], [-2.244, 7.163, -14.518], [-9.766, 8.745, -14.308], [-11.977, 5.663, -14.233], [-4.409, 4.224, -14.255], [2.646, 5.578, -13.962], [-4.835, 7.05, -13.991], [-7.069, 3.942, -13.949], [0.481, 2.376, -13.85], [-0.258, 7.951, -13.046], [-9.714, 6.406, -12.932], [-7.696, 9.411, -12.819], [-2.38, 5.059, -12.8], [0.432, 5.009, -12.378], [-5.061, 9.604, -12.264], [-6.979, 6.536, -12.222], [-1.899, 1.884, -12.124], [2.529, 3.572, -12.061], [-2.797, 7.908, -11.603], [-11.554, 7.477, -11.132], [-4.31, 4.619, -9.938], [-8.743, 10.579, -9.867], [-8.772, 4.789, -9.636], [-0.107, 4.775, -9.703], [-2.192, 3.19, -9.526], [-6.612, 3.332, -9.459], [-6.437, 9.14, -10.121], [2.011, 3.198, -9.33], [-4.36, 6.085, -7.654], [-2.116, 1.486, -7.564], [-8.617, 12.124, -7.634], [-6.436, 7.733, -7.699], [-2.208, 7.677, -7.514], [-8.555, 6.227, -7.483], [-0.042, 6.23, -7.491], [-10.831, 7.585, -7.41], [-8.647, 4.586, -5.405], [-4.324, 4.586, -5.405], [-8.647, 10.701, -5.405], [0.0, 4.586, -5.405], [-6.486, 9.172, -5.405], [-6.486, 3.057, -5.405], [2.162, 3.057, -5.405], [-2.162, 3.057, -5.405], [-6.486, 7.643, -3.243], [-2.162, 7.643, -3.243], [-10.809, 7.643, -3.243], [-2.162, 1.529, -3.243], [-8.647, 6.115, -3.243], [-4.324, 6.115, -3.243], [-12.971, 6.115, -3.243], [0.0, 6.115, -3.243], [-8.647, 4.586, -1.081], [-4.324, 4.586, -1.081], [-8.647, 10.701, -1.081], [0.0, 4.586, -1.081], [-6.486, 9.172, -1.081], [-6.486, 3.057, -1.081], [-10.809, 9.172, -1.081], [-2.162, 3.057, -1.081], [-6.486, 7.643, 1.081], [-2.162, 7.643, 1.081], [-10.809, 7.643, 1.081], [-2.162, 1.529, 1.081], [-8.647, 6.115, 1.081], [-4.324, 6.115, 1.081], [-12.971, 6.115, 1.081], [0.0, 6.115, 1.081], [-8.647, 4.586, 3.243], [-4.324, 4.586, 3.243], [-8.647, 10.701, 3.243], [0.0, 4.586, 3.243], [-6.486, 9.172, 3.243], [-6.486, 3.057, 3.243], [-10.809, 9.172, 3.243], [-2.162, 3.057, 3.243], [-6.486, 7.643, 5.405], [-2.162, 7.643, 5.405], [-10.809, 7.643, 5.405], [-2.162, 1.529, 5.405], [-8.647, 6.115, 5.405], [-4.324, 6.115, 5.405], [-12.971, 6.115, 5.405], [0.0, 6.115, 5.405], [-8.623, 10.61, 7.43], [2.128, 3.124, 7.478], [-4.358, 4.557, 7.496], [-6.389, 9.183, 7.585], [-0.048, 4.574, 7.567], [-2.222, 3.04, 7.617], [-8.564, 4.607, 7.606], [-2.144, 9.063, 7.661], [-8.651, 12.193, 9.444], [-0.09, 6.386, 9.429], [-8.539, 6.433, 9.508], [-10.863, 7.648, 9.539], [-4.227, 6.109, 9.623], [-6.348, 7.824, 9.888], [-2.139, 1.496, 9.891], [-2.224, 7.695, 9.914], [-4.722, 4.293, 11.397], [-8.708, 10.964, 11.789], [-10.964, 8.072, 12.166], [-1.139, 4.474, 12.37], [-8.906, 6.154, 12.385], [0.962, 7.619, 12.57], [-6.371, 8.893, 12.563], [-0.623, 1.479, 13.084], [-6.091, 6.015, 13.128], [1.586, 4.585, 13.175], [-4.004, 9.148, 13.641], [-3.483, 3.998, 14.08], [-8.841, 8.698, 14.063], [-11.119, 5.488, 14.105], [-1.3, 6.918, 14.174], [-6.148, 3.65, 14.456], [1.424, 2.235, 14.538], [-3.941, 6.764, 14.5], [3.571, 5.337, 14.695], [1.555, 7.019, 15.187], [-6.048, 8.465, 15.243], [-8.186, 5.402, 15.261], [-0.576, 3.898, 15.3], [-10.184, 7.142, 16.106], [-4.789, 2.566, 16.162], [-2.643, 5.585, 16.18], [-8.024, 10.203, 16.187], [2.244, 3.924, 16.554], [-3.145, 8.495, 16.544], [0.092, 0.913, 16.569], [-5.353, 5.425, 16.476], [-8.023, 7.745, 17.548], [-0.466, 6.241, 17.556], [-5.843, 10.803, 17.547], [-2.615, 3.166, 17.581], [2.207, 6.396, 17.921], [-7.5, 4.85, 17.909], [0.052, 3.357, 17.926], [-5.356, 7.883, 17.908], [-8.709, 10.807, 18.776], [-5.47, 3.152, 18.792], [-10.856, 7.749, 18.745], [-3.306, 6.214, 18.788], [-6.66, 9.081, 19.618], [0.895, 7.572, 19.638], [-8.819, 6.042, 19.61], [-1.259, 4.512, 19.647], [1.408, 4.693, 20.011], [-4.0, 9.246, 19.966], [-0.748, 1.613, 19.971], [-6.146, 6.176, 20.003], [-8.839, 8.521, 21.014], [-1.274, 6.942, 21.079], [-11.024, 5.406, 20.953], [-3.464, 3.916, 21.041]]}}], "notes_on_the_results": {"notes": ["the search could add or remove atoms at the chemical potentials given, as if from a reservoir, and the interface energy includes what that gained; had the two crystals been their only source, with pure elements left over, the same cells would give 1.56 J/m², or less if those elements reacted in turn", "the calculated gap is 0.2 to 0.4 eV narrower than the measured one"]}, "run_times": ["structure search with the learned potential PET-MAD, 4 runs (125 to 205 atoms): 647 to 1,500 s each on 16 vCPUs (AMD EPYC, Intel Xeon).", "r²SCAN relaxation in our DFT code (205 atoms): 266 s on 60 vCPUs (Intel Xeon).", "r²SCAN single point in our DFT code (205 atoms): 3,018 s on 60 vCPUs (Intel Xeon).", "r²SCAN relaxation in our DFT code, 2 runs (125 to 162 atoms): 169 to 353 s each on 16 vCPUs (AMD EPYC, Intel Xeon).", "r²SCAN single point in our DFT code (125 atoms): 440 s on 16 vCPUs (AMD EPYC).", "r²SCAN single point in our DFT code (162 atoms): 181 s on 60 vCPUs (AMD EPYC)."]}